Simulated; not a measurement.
{"material": "HfO2 with Sn on 3.12% of the cation sites, stress-free", "wanted": "its permittivity, stiffness and piezoelectric constants", "series": ["HfO2 with 1 X on cation sites, in a cell of 32 formula units, stress-free: the element X changes", "HfO2 with n Sn on cation sites, in a cell of 32 formula units, stress-free: the number n changes"], "method": "Plane-wave PAW DFT in our DFT code, at 0 K, in a neutral periodic cell of 32 formula units, Hf31SnO64, with a smooth cutoff centred at 570 eV (510 in HSE06). Structures were searched with the learned potential PET-MAD, and relaxed on the forces of r²SCAN+rVV10. The cations are in one fixed quasi-random arrangement. The search for the tetragonal phase leans against forms in which Hf and Zr lose their eighth bond, so such a form can lie lower. The cell's edges are relaxed and its angles held, but for the monoclinic one. Values in r²SCAN, PBEsol, LDA and HSE06 are each relaxed again in that functional, on its own lattice. Gaps are between the last filled and the first empty level on four k-points that include Γ, after a search for lower electronic states. Optical permittivities and Born charges are by perturbation theory, on k-points that our DFT code refines. The ions' harmonic response, the stiffness and the Berry phases are by finite differences on the k-point (¼, ¼, ¼), and in HSE06 on those four points.", "definitions": "Permittivities are relative and at fixed strain, stiffnesses are at fixed field, and piezoelectric constants are the proper ones. All are those of one domain, with no part from moving walls, hopping defects or a change of phase. Axes 1, 2 and 3 are x, y and z, which lie along or near each cell's a, b and c. In the polar phase a is the long axis, and c points along the polarisation as counted from the fluorite structure. The tetragonal phase has a cell like the fluorite's, and its fourfold axis is that of its largest shift, which is usually a. d33f is along c, with the plane across it clamped. A mean is a third of the trace. The effective polar frequency is that at which one vibration with all the Born charges' strength would give the ions' part of the permittivity. The shifts are means along axis 3, for a field or a strain along it, and linearity is tested only there. Coordinations are Hoppe's effective ones.", "known_errors": ["Mean errors of r²SCAN+rVV10 against measurements at room temperature, with marks that were set beforehand: monoclinic and polar fluorites' static permittivity, 17% on 4 values (mark 25%); bulk yttria-stabilised zirconia's static permittivity, 21% on 4 values (mark 20%) and 44% on 1 change with doping, which misses; doped tetragonal and cubic films' static permittivity, 41% on 6 values (mark 25%), which misses; yttria-stabilised zirconia's optical permittivity, 9% on 1 value (mark 10%).", "For HfO2 and its alloys alone, the sizes were off by these amounts: static permittivity −31 to +145% (8 values).", "For ZrO2 and its alloys alone, the sizes were off by these amounts: static permittivity −11 to +27% (6 values); optical permittivity +9% (1 value).", "Laboratories differ by up to about half on these permittivities. Stiffnesses, piezoelectric constants, strained films and uncompensated vacancies weren't checked against measurements.", "Against denser k-meshes, in one or two doped cells, the semilocal permittivities, stiffnesses and e33 moved by 0.2% at most, and the shears' e by under 2%, but the one k-point splits tetragonal HfO2's two equal principal values by up to 6%.", "In 16 polar cells VASP, along our DFT code's patterns of shifts, differed on average by 2.9% in the ions' part of ε33, 3.7% in e33 and 0.6% in C33.", "In 3 doped hafnias, the standard deviation between two or three quasi-random arrangements was 0 to 2% in the monoclinic phase's mean static permittivity, 1 to 5% in the polar one's, 18 to 39% in the tetragonal one's and 7 to 43% in e33.", "In 5 doped zirconias, the standard deviation between two or three quasi-random arrangements was 0 to 1% in the monoclinic phase's mean static permittivity, 1 to 10% in the polar one's, 2 to 7% in the tetragonal one's and 3 to 32% in e33."], "doubts": ["Some of these results are doubtful; see the notes after them."], "phases": {"polar orthorhombic (Pca2₁)": {"mean_static_permittivity": {"r²SCAN+rVV10": 20.9, "r²SCAN": 21.6, "PBEsol": 22.2, "LDA": 21.0, "HSE06": 20.9}, "static_permittivity_11_22_33": {"r²SCAN+rVV10": [18.6, 22.6, 21.5], "r²SCAN": [19.0, 23.6, 22.3], "PBEsol": [19.8, 24.5, 22.4], "LDA": [18.9, 23.2, 21.0], "HSE06": [18.3, 22.6, 21.9]}, "mean_optical_permittivity": {"r²SCAN+rVV10": 4.73, "r²SCAN": 4.71, "PBEsol": 5.14, "LDA": 5.16, "HSE06": 4.42}, "e33_C_per_m2": {"r²SCAN+rVV10": -1.49, "r²SCAN": -1.42, "PBEsol": -1.43, "LDA": -1.53, "HSE06": -1.5}, "e31_C_per_m2": {"r²SCAN+rVV10": -1.75, "r²SCAN": -2.11, "PBEsol": -1.72, "LDA": -1.39, "HSE06": -2.24}, "e32_C_per_m2": {"r²SCAN+rVV10": -1.49, "r²SCAN": -1.54, "PBEsol": -1.44, "LDA": -1.38, "HSE06": -1.54}, "e15_C_per_m2": {"r²SCAN+rVV10": -0.27, "r²SCAN": -0.35, "PBEsol": -0.26, "LDA": -0.19, "HSE06": -0.38}, "e24_C_per_m2": {"r²SCAN+rVV10": 0.6, "r²SCAN": 0.58, "PBEsol": 0.64, "LDA": 0.68, "HSE06": 0.49}, "d33_pm_per_V": {"r²SCAN+rVV10": -2.3, "r²SCAN": -1.9, "PBEsol": -2.2, "LDA": -2.6, "HSE06": -2.1}, "d31_pm_per_V": {"r²SCAN+rVV10": -3.1, "r²SCAN": -4.7, "PBEsol": -3.2, "LDA": -1.8, "HSE06": -5.4}, "d32_pm_per_V": {"r²SCAN+rVV10": -1.7, "r²SCAN": -1.6, "PBEsol": -1.7, "LDA": -1.7, "HSE06": -1.3}, "d15_pm_per_V": {"r²SCAN+rVV10": -2.8, "r²SCAN": -4.0, "PBEsol": -3.0, "LDA": -1.9, "HSE06": -4.5}, "d24_pm_per_V": {"r²SCAN+rVV10": 6.0, "r²SCAN": 6.0, "PBEsol": 7.0, "LDA": 7.0, "HSE06": 4.9}, "d33f_pm_per_V": {"r²SCAN+rVV10": -3.69, "r²SCAN": -3.53, "PBEsol": -3.69, "LDA": -3.8, "HSE06": -3.7}, "C11_C22_C33_GPa": {"r²SCAN+rVV10": [399, 417, 405], "r²SCAN": [368, 414, 406], "PBEsol": [381, 397, 387], "LDA": [423, 417, 401], "HSE06": [354, 419, 409]}, "C23_C13_C12_GPa": {"r²SCAN+rVV10": [133, 113, 154], "r²SCAN": [130, 101, 140], "PBEsol": [130, 113, 149], "LDA": [139, 131, 170], "HSE06": [129, 93, 134]}, "C44_C55_C66_GPa": {"r²SCAN+rVV10": [99, 97, 141], "r²SCAN": [97, 90, 135], "PBEsol": [91, 90, 132], "LDA": [96, 100, 143], "HSE06": [99, 87, 134]}, "Hill_bulk_and_shear_moduli_GPa": {"r²SCAN+rVV10": [224, 120], "r²SCAN": [214, 116], "PBEsol": [216, 112], "LDA": [235, 120], "HSE06": [209, 116]}, "gap_eV": {"r²SCAN+rVV10": 4.51, "r²SCAN": 4.48, "PBEsol": 3.78, "LDA": 3.86, "HSE06": 5.64}, "lattice_constants_A": {"r²SCAN+rVV10": [5.233, 5.017, 5.044], "r²SCAN": [5.25, 5.029, 5.061], "PBEsol": [5.231, 5.017, 5.044], "LDA": [5.184, 4.977, 4.999], "HSE06": [5.25, 5.032, 5.063]}, "what_explains_them_in_r²SCAN+rVV10": {"volume_per_cation_site_A3": 33.11, "density_g_per_cm3": 10.464, "by_element": {"Sn": {"coordination": 6.6, "bond_A": 2.118, "bader_charge_e": 2.6, "mean_born_charge_e": 4.56, "shift_against_O_pm_per_MV_per_cm": 0.73, "shift_against_O_pm_per_percent_of_strain": -1.42}, "Hf": {"coordination": 6.8, "bond_A": 2.132, "bader_charge_e": 2.73, "mean_born_charge_e": 5.2, "shift_against_O_pm_per_MV_per_cm": 0.67, "shift_against_O_pm_per_percent_of_strain": -1.05}, "O": {"coordination": 3.4, "bond_A": 2.13, "bader_charge_e": -1.36, "mean_born_charge_e": -2.59}}, "largest_shear_stress_that_the_held_shape_leaves_GPa": 0.2, "anions'_mean_polar_shift_A": 0.284, "effective_polar_frequency_per_cm": 311, "ions'_part_of_the_permittivity_33": {"linear": 16.8, "between fields of ±1 MV/cm": 16.8}, "with_the_ions_clamped": {"e33_C_per_m2": 0.61, "C33_GPa": 454}, "ions'_part_of_e33_C_per_m2": {"linear": -2.11, "between strains of ±0.5%": -2.11}}}, "tetragonal (P4₂/nmc)": {"mean_static_permittivity": {"r²SCAN+rVV10": 88.2, "r²SCAN": 140.9, "PBEsol": 90.6, "LDA": 59.7, "HSE06": 113.3}, "static_permittivity's_principal_values": {"r²SCAN+rVV10": [17.0, 110.8, 136.8], "r²SCAN": [16.8, 173.7, 232.2], "PBEsol": [19.0, 116.7, 136.2], "LDA": [21.9, 77.4, 79.8], "HSE06": [17.1, 122.8, 200.1]}, "mean_optical_permittivity": {"r²SCAN+rVV10": 4.76, "r²SCAN": 4.71, "PBEsol": 5.18, "LDA": 5.22, "HSE06": 4.45}, "Hill_bulk_and_shear_moduli_GPa": {"r²SCAN+rVV10": [198, 67]}, "gap_eV": {"r²SCAN+rVV10": 4.87, "r²SCAN": 4.91, "PBEsol": 4.13, "LDA": 4.13, "HSE06": 6.0}, "lattice_constants_A": {"r²SCAN+rVV10": [5.184, 5.048, 5.048], "r²SCAN": [5.214, 5.06, 5.06], "PBEsol": [5.174, 5.047, 5.047], "LDA": [5.106, 5.005, 5.005], "HSE06": [5.199, 5.06, 5.06]}, "share_of_Hf_and_Zr_with_eight_bonds_of_those_that_vacancies_allow": {"r²SCAN+rVV10": 1.0, "r²SCAN": 1.0, "PBEsol": 1.0, "LDA": 1.0, "HSE06": 1.0}, "what_explains_them_in_r²SCAN+rVV10": {"volume_per_cation_site_A3": 33.02, "density_g_per_cm3": 10.49, "by_element": {"Sn": {"coordination": 5.4, "bond_A": 2.054, "bader_charge_e": 2.59, "mean_born_charge_e": 4.38, "shift_against_O_pm_per_MV_per_cm": 4.16}, "Hf": {"coordination": 6.6, "bond_A": 2.138, "bader_charge_e": 2.74, "mean_born_charge_e": 5.27, "shift_against_O_pm_per_MV_per_cm": 4.72}, "O": {"coordination": 3.3, "bond_A": 2.135, "bader_charge_e": -1.37, "mean_born_charge_e": -2.62}}, "largest_shear_stress_that_the_held_shape_leaves_GPa": 0.5, "anions'_mean_tetragonal_shift_along_a_b_c_A": [0.27, 0.01, 0.01], "effective_polar_frequency_per_cm": 137, "ions'_part_of_the_permittivity_33": {"linear": 118.9, "between fields of ±1 MV/cm": 114.6}}}, "monoclinic (P2₁/c)": {"mean_static_permittivity": {"r²SCAN+rVV10": 17.2, "r²SCAN": 17.6, "PBEsol": 18.2, "LDA": 17.4, "HSE06": 17.0}, "static_permittivity's_principal_values": {"r²SCAN+rVV10": [14.2, 17.9, 19.6], "r²SCAN": [14.5, 18.2, 20.1], "PBEsol": [14.9, 18.8, 20.8], "LDA": [14.2, 18.0, 20.0], "HSE06": [14.3, 17.5, 19.3]}, "mean_optical_permittivity": {"r²SCAN+rVV10": 4.58, "r²SCAN": 4.54, "PBEsol": 4.95, "LDA": 4.98, "HSE06": 4.26}, "Hill_bulk_and_shear_moduli_GPa": {"r²SCAN+rVV10": [190, 102]}, "gap_eV": {"r²SCAN+rVV10": 4.37, "r²SCAN": 4.35, "PBEsol": 3.68, "LDA": 3.72, "HSE06": 5.46}, "lattice_constants_A": {"r²SCAN+rVV10": [5.264, 5.091, 5.18], "r²SCAN": [5.299, 5.114, 5.177], "PBEsol": [5.275, 5.098, 5.174], "LDA": [5.218, 5.049, 5.14], "HSE06": [5.307, 5.127, 5.169]}, "what_explains_them_in_r²SCAN+rVV10": {"angles_deg": [90.0, 90.0, 99.2], "volume_per_cation_site_A3": 34.26, "density_g_per_cm3": 10.111, "by_element": {"Sn": {"coordination": 6.6, "bond_A": 2.113, "bader_charge_e": 2.61, "mean_born_charge_e": 4.54, "shift_against_O_pm_per_MV_per_cm": 0.51}, "Hf": {"coordination": 6.7, "bond_A": 2.126, "bader_charge_e": 2.72, "mean_born_charge_e": 5.13, "shift_against_O_pm_per_MV_per_cm": 0.49}, "O": {"coordination": 3.4, "bond_A": 2.127, "bader_charge_e": -1.36, "mean_born_charge_e": -2.56}}, "largest_shear_stress_that_the_held_shape_leaves_GPa": 0.2, "effective_polar_frequency_per_cm": 346, "ions'_part_of_the_permittivity_33": {"linear": 13.2, "between fields of ±1 MV/cm": 13.2}}}}, "changes": {"from": "HfO2, stress-free", "the polar phase's mean static permittivity": {"r²SCAN+rVV10": 0.0, "r²SCAN": 0.0, "PBEsol": -0.1, "LDA": -0.1, "HSE06": 0.1, "methods_agree_on_the_sign": "too close to tell"}, "the polar phase's e33, in C/m²": {"r²SCAN+rVV10": -0.09, "r²SCAN": -0.15, "PBEsol": -0.09, "LDA": -0.06, "HSE06": -0.2, "methods_agree_on_the_sign": "yes"}, "the polar phase's d33 with its plane clamped, in pm/V": {"r²SCAN+rVV10": -0.27, "r²SCAN": -0.43, "PBEsol": -0.27, "LDA": -0.16, "HSE06": -0.59, "methods_agree_on_the_sign": "yes"}, "the tetragonal phase's mean static permittivity": {"r²SCAN+rVV10": 8.6, "r²SCAN": 18.8, "PBEsol": 5.2, "LDA": 3.5, "HSE06": 32.0, "methods_agree_on_the_sign": "yes"}, "the monoclinic phase's mean static permittivity": {"r²SCAN+rVV10": -0.1, "r²SCAN": 0.0, "PBEsol": 0.0, "LDA": -0.1, "HSE06": 0.0, "methods_agree_on_the_sign": "too close to tell"}}, "r²SCAN+rVV10_structure_of_the_polar_phase": {"cell_A": [[10.466, 0.0, 0.0], [0.0, 10.033, 0.0], [0.0, 0.0, 10.089]], "fractional_positions": {"Sn": "0.9814 0.9935 0.9953", "Hf": "0.9836 0.9911 0.5010; 0.0157 0.7586 0.7505; 0.0172 0.7593 0.2503; 0.9841 0.4909 0.0005; 0.9840 0.4915 0.4994; 0.0168 0.2602 0.7494; 0.0160 0.2575 0.2502; 0.7648 0.9915 0.7491; 0.7674 0.9908 0.2502; 0.7338 0.7584 0.0002; 0.7336 0.7585 0.5000; 0.7663 0.4913 0.7498; 0.7667 0.4911 0.2502; 0.7339 0.2593 0.9998; 0.7337 0.2588 0.4998; 0.4842 0.9909 0.0004; 0.4836 0.9912 0.4999; 0.5158 0.7588 0.7501; 0.5166 0.7585 0.2504; 0.4838 0.4908 0.0006; 0.4836 0.4912 0.4999; 0.5161 0.2591 0.7499; 0.5166 0.2584 0.2501; 0.2664 0.9919 0.7507; 0.2662 0.9908 0.2502; 0.2342 0.7586 0.0015; 0.2336 0.7589 0.5009; 0.2664 0.4920 0.7503; 0.2660 0.4906 0.2500; 0.2343 0.2575 0.9994; 0.2337 0.2586 0.4999", "O": "0.8671 0.8559 0.8749; 0.8822 0.8542 0.6250; 0.8673 0.8540 0.3747; 0.8853 0.8561 0.1241; 0.9342 0.5889 0.8188; 0.8157 0.5887 0.5682; 0.9345 0.5887 0.3182; 0.8160 0.5892 0.0687; 0.8673 0.3548 0.8748; 0.8830 0.3550 0.6246; 0.8672 0.3544 0.3748; 0.8832 0.3548 0.1250; 0.9338 0.0900 0.8151; 0.8151 0.0886 0.5680; 0.9345 0.0886 0.3198; 0.8164 0.0892 0.0682; 0.6168 0.8951 0.8748; 0.6323 0.8951 0.6247; 0.6174 0.8951 0.3750; 0.6341 0.8944 0.1252; 0.6848 0.6616 0.8180; 0.5656 0.6609 0.5686; 0.6844 0.6607 0.3185; 0.5660 0.6607 0.0684; 0.6173 0.3955 0.8749; 0.6329 0.3952 0.6249; 0.6172 0.3949 0.3750; 0.6332 0.3952 0.1249; 0.6840 0.1613 0.8182; 0.5656 0.1611 0.5684; 0.6849 0.1609 0.3179; 0.5668 0.1605 0.0687; 0.3665 0.8552 0.8753; 0.3827 0.8550 0.6254; 0.3671 0.8544 0.3753; 0.3846 0.8545 0.1252; 0.4342 0.5892 0.8191; 0.3161 0.5893 0.5689; 0.4344 0.5885 0.3183; 0.3159 0.5882 0.0690; 0.3673 0.3550 0.8749; 0.3828 0.3551 0.6251; 0.3670 0.3547 0.3750; 0.3834 0.3541 0.1250; 0.4344 0.0893 0.8189; 0.3157 0.0890 0.5689; 0.4348 0.0888 0.3187; 0.3166 0.0886 0.0685; 0.1155 0.8966 0.8785; 0.1327 0.8952 0.6271; 0.1172 0.8951 0.3768; 0.1362 0.8919 0.1276; 0.1844 0.6630 0.8181; 0.0655 0.6612 0.5689; 0.1844 0.6602 0.3197; 0.0667 0.6592 0.0694; 0.1176 0.3963 0.8748; 0.1332 0.3958 0.6246; 0.1168 0.3946 0.3746; 0.1332 0.3922 0.1247; 0.1844 0.1619 0.8177; 0.0657 0.1614 0.5681; 0.1844 0.1606 0.3187; 0.0664 0.1588 0.0678"}}, "notes_on_the_results": {"doubts": ["The methods disagree widely on the tetragonal phase's mean static permittivity: from 59.7 to 140.9.", "The tetragonal phase's atoms moved further after its cell was relaxed, which leaves a stress of 0.4 GPa in r²SCAN."]}, "run_times": ["one phase's search with PET-MAD, and its r²SCAN+rVV10 relaxations in our DFT code, 3 runs (96 atoms): 225 to 819 s each on 4 vCPUs (AMD EPYC).", "one phase's search with PET-MAD, and its r²SCAN+rVV10 relaxations in our DFT code, 3 runs (96 atoms): 168 to 518 s each on 8 vCPUs (AMD EPYC).", "r²SCAN+rVV10 relaxations and responses to fields and strains, for 3 phases, in our DFT code (96 atoms): 4,656 s on 16 vCPUs (Intel Xeon).", "the phases relaxed again in r²SCAN, in our DFT code, with steps from PET-MAD (96 atoms): 138 s on 8 vCPUs (AMD EPYC).", "r²SCAN relaxations and responses to fields and strains, for 3 phases, in our DFT code (96 atoms): 1,863 s on 16 vCPUs (AMD EPYC).", "the phases relaxed again in PBEsol, in our DFT code, with steps from PET-MAD (96 atoms): 151 s on 8 vCPUs (AMD EPYC).", "PBEsol relaxations and responses to fields and strains, for 3 phases, in our DFT code (96 atoms): 1,269 s on 16 vCPUs (AMD EPYC).", "the phases relaxed again in LDA, in our DFT code, with steps from PET-MAD (96 atoms): 182 s on 8 vCPUs (Intel Xeon).", "LDA relaxations and responses to fields and strains, for 3 phases, in our DFT code (96 atoms): 1,242 s on 16 vCPUs (AMD EPYC).", "HSE06 relaxations and responses to fields and strains, for 3 phases, in our DFT code (96 atoms): 478 s on one H200."]}